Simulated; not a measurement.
{"formula": "RhGe", "space_group": "P2_13", "property": "relaxed structure and formation energy", "method": {"name": "r²SCAN", "program": "dft", "known_error": "On alloys and other crystals with few anions or none in our tests, it missed measured formation enthalpies by 0.05 eV per atom and volumes by 1.5% on average. Its competing phases and elements may have used one too. Put on one zero, their energies agreed within 0.13 meV per atom in nine of ten, but about one magnetic run in fifty ended in another state."}, "notes": ["A learned potential took the relaxation's first steps, and DFT finished it. No distortion of lower symmetry was looked for, except any that an order of spins or orbitals brings, so the crystal may be unstable against one.", "The hull is built from a list of measured and predicted phases of these elements, in the same method. Most of those were relaxed by a learned potential and then loosely by DFT, which in a few left the potential's cell as it was.", "In our tests the cohesive energies of 22 transition metals missed by 0.4 eV per atom on average, and a compound carries its elements' errors in proportion.", "The states at the Fermi level are averaged over about 0.1 eV.", "The formation energy is relative to fcc Rh and diamond Ge.", "A real form can lie above another if it is made at high pressure or temperature. DFT can also misrank two forms, as r²SCAN puts rutile above anatase, and hcp Co above bcc."], "values": {"formation_energy_eV_per_atom": -0.492, "energy_above_hull_meV_per_atom": 66, "cohesive_energy_eV_per_atom": 5.15, "band_gap_eV": 0.0, "states_at_fermi_level_per_eV_per_atom": 0.15, "unenhanced_sommerfeld_coefficient_mJ_per_K2_per_mol_of_atoms": 0.36, "density_g_per_cm3": 9.88, "volume_Å3_per_atom": 14.76, "magnetic_order": "none", "dimensions_of_bonding": 3, "is_polar": false, "nearest_neighbours_Å": {"Rh–Ge": 2.41}, "neighbours": {"Rh": "7 Ge (1 at 2.41, 3 at 2.47 and 3 at 2.91 Å) and 6 Rh at 3.01 Å", "Ge": "7 Rh (1 at 2.41, 3 at 2.47 and 3 at 2.91 Å)"}, "shortest_distances_of_other_pairs_Å": {"Ge–Ge": 3.06}, "lowest_mixture_of_other_formulas": [{"formula": "Rh4Ge5", "space_group": "P-4c2", "share_of_atoms": 0.643, "formation_energy_eV_per_atom": -0.491, "structure_is_by_analogy": true}, {"formula": "Rh3Ge2", "space_group": "P-3m1", "share_of_atoms": 0.357, "formation_energy_eV_per_atom": -0.516, "structure_is_by_analogy": true}], "energy_above_that_mixture_meV_per_atom": 8}, "measured": ["Measurements find no magnetic order, down to 2 K, by magnetometry, on a single crystal (Dong et al., arXiv:2506.19252, 2025).", "The measured Debye temperature is 357 K, from the low-temperature heat capacity, on a single crystal (Tian et al., arXiv:2602.06712, 2026).", "The measured resistivity is about 150 μΩ cm, at 300 K, by electrical transport measurements, on a single crystal (Tian et al., arXiv:2602.06712, 2026).", "The measured Sommerfeld coefficient is 0.4 mJ/K² per mole of formula units, at low temperatures, from the heat capacity, on a single crystal (Tian et al., arXiv:2602.06712, 2026).", "Another published value of the Sommerfeld coefficient is 2.9 mJ/K² per mole of formula units, from 4 to 7 K, from the heat capacity, on a polycrystal (Tsvyashchenko et al., arXiv:1509.08249, 2015).", "Measured: Sommerfeld coefficient 1.45 mJ/(K² mol of atoms) (from 4 to 7 K, from the heat capacity, on a polycrystal).", "Measured: Sommerfeld coefficient 0.2 mJ/(K² mol of atoms) (at low temperatures, from the heat capacity, on a single crystal).", "Measured: band gap 0 eV (metallic, no gap).", "Measured on RhGe (Pnma): density 9.7 g/cm³ (calculated from X-ray cell).", "Measured on RhGe (Pnma): density 9.7 g/cm³ (experimental, not X-ray).", "Measured on RhGe (Pnma): formation enthalpy -110 kJ/mol (by direct synthesis calorimetry).", "Measured on RhGe (Pnma): formation enthalpy -0.59 eV per atom (by direct synthesis calorimetry).", "Measured on RhGe (Pnma): formation enthalpy -113.8 kJ/mol, or -0.5897 eV/atom (direct synthesis calorimetry).", "Measured on GeRh (Pnma): volume 15.01 Å³/atom (diffraction)."], "structure": {"cell": {"a": 4.906}, "sites": [["Rh", "4a", 0.1172, 0.1172, 0.1172], ["Ge", "4a", 0.8337, 0.8337, 0.8337]], "relaxed_in": "r²SCAN", "before_relaxation": {"source": "a calculated one from the Materials Project", "space_group": "P2_13", "cell": {"a": 4.908}, "sites": [["Rh", "4a", 0.1178, 0.1178, 0.1178], ["Ge", "4a", 0.8337, 0.8337, 0.8337]]}}, "notes_on_the_results": {"notes": ["The crystal lies 66 meV per atom above another structure of this formula, a measured one (COD 9008941) in space group Pnma. That structure has a formation energy of −0.558 eV per atom and 15.1 Å³ per atom, and is listed with 8 atoms in its primitive cell. On its own mesh of k-points, that structure's gap is zero in r²SCAN.", "The relaxed crystal is itself among the listed phases, one from the Materials Project, and the Materials Project or the COD lists a sample in its space group.", "No lower state came from starting with parallel spins.", "It has no gap, as the valence and conduction bands overlap, by at least 0.52 eV."]}, "run_times": {"relaxation_and_ground_state": ["r²SCAN single point, 5 runs (8 atoms): from 7 s (5×5×5 k-mesh, spin-polarised) to 12 s (686 k-points) on 4 vCPUs (AMD EPYC), summing to 43 s.", "r²SCAN relaxation (8 atoms, 432 k-points, 7 steps): 20 s on 4 vCPUs (AMD EPYC).", "r²SCAN single point with band energies, 2 runs (8 atoms, 432 k-points): 12 s (bands at 13 k-points) and 19 s (bands at 121 k-points) on 4 vCPUs (AMD EPYC).", "r²SCAN single point with band energies (8 atoms, 432 k-points, bands at 362 k-points): 10 s on 16 vCPUs (AMD EPYC).", "Together these used 8.9 vCPU-minutes."]}}